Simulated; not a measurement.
{"formula": "Ca3SiP4", "space_group": "Pnma", "property": "Bader charges", "method": {"name": "r²SCAN, with Bader's analysis of the density", "program": "our DFT code", "known_error": "In our tests on over 100 crystals, our DFT code's and VASP's mean charges of an element differed by 0.01 e in the median, and by about 0.3 e at most, in perchlorates, where our DFT code's match a calculation with all the electrons."}, "notes": ["Sites are numbered by element in the order of the structure's list, and are given only where an element's atoms differ by 0.05 e or more.", "A Bader charge is not an oxidation state: in a salt it's usually smaller, and in an alloy it also counts how the atoms share the space.", "Our own script averages the atoms' charges, and gives any maximum of the density on a bond between two like atoms of a non-metal or metalloid to those atoms.", "The remaining notes are on the crystal's structure and ground state.", "The gap in r²SCAN is typically 20 to 30% too narrow, by our tests."], "structure": {"cell": {"a": 7.767, "b": 9.811, "c": 9.167}, "sites": [["Ca", "4c", 0.163, 0.25, 0.0818], ["Ca", "8d", 0.0491, 0.5497, 0.3092], ["Si", "4c", 0.2658, 0.25, 0.5441], ["P", "4c", 0.039, 0.25, 0.3953], ["P", "4c", 0.1952, 0.25, 0.773], ["P", "8d", 0.1275, 0.5436, 0.9622]], "relaxed_in": "r²SCAN", "starting_structure": "a calculated one from the Alexandria database"}, "values": {"mean_charges_e": {"Ca": 1.44, "Si": 1.9, "P": -1.56}, "charges_of_unlike_sites_e": {"P1": -1.85, "P2": -1.87, "P3": -1.25}, "mean_basin_volumes_Å3": {"Ca": 14.3, "Si": 9.3, "P": 30.6}}, "ground_state": {"method": "r²SCAN", "program": "our DFT code", "energy_above_hull_meV_per_atom": 99, "magnetic_order": "none"}, "run_times": {"this_property": ["Our DFT code, r²SCAN single point with Bader charges (32 atoms, 54 k-points): 19 s on 16 vCPUs (AMD EPYC)."]}}